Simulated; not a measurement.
{"formula": "Li2Si3O7", "space_group": "Pbcm", "property": "band gap under pressure", "method": {"name": "r²SCAN, from cells of slightly less and more volume with the shape and atoms relaxed, at 0 K", "program": "dft", "known_error": "In our tests of r²SCAN on nine mostly stiff crystals without moments, the gap's dE/d ln V was on average 1.0 eV from the measured one and its dE/dP 7 meV per GPa, though a soft crystal's error per GPa can be many times that."}, "notes": ["The remaining notes are on the crystal's structure and ground state.", "The gap in r²SCAN is typically 20 to 30% too narrow, by our tests."], "structure": {"cell": {"a": 5.977, "b": 4.87, "c": 19.673}, "sites": [["Li", "8e", 0.1446, 0.0595, 0.0438], ["Si", "4d", 0.1514, 0.5824, 0.25], ["Si", "8e", 0.3536, 0.5546, 0.1039], ["O", "4d", 0.0758, 0.9011, 0.25], ["O", "8e", 0.1602, 0.0458, 0.5552], ["O", "8e", 0.2995, 0.5154, 0.1839], ["O", "8e", 0.4121, 0.6186, 0.5899]], "relaxed_in": "r²SCAN", "starting_structure": "a measured one from the Crystallography Open Database"}, "values": {"gap_slope_with_pressure_meV_per_GPa": 45.9, "gap_slope_with_log_volume_eV": -3.4, "least_direct_gap_slope_with_log_volume_eV": -2.91, "hydrostatic_bulk_modulus_GPa": 74.1}, "ground_state": {"method": "r²SCAN", "program": "dft", "energy_above_hull_meV_per_atom": 1, "band_gap_eV": 6.01, "magnetic_order": "none"}, "notes_on_the_results": {"notes": ["With 2% less and more volume (steps of 0.02 in ln V), and the shape and atoms relaxed, the pressure changes by +1.55 and −1.41 GPa, which is a bulk modulus of 74.1 GPa. Each 1% of volume changes a by 0.40%, b by 0.38% and c by 0.22%.", "The r²SCAN gap changes by +67 meV when squeezed and by −69 meV when stretched, so dE/d ln V is −3.40 eV and dE/dP is 45.9 meV per GPa.", "The least direct gap changes by +58 meV when squeezed and by −59 meV when stretched, so its dE/d ln V is −2.91 eV and its dE/dP is 39.3 meV per GPa."]}, "run_times": {"this_property": ["r²SCAN relaxation in a fixed cell, 6 runs (48 atoms, 64 k-points): from 16 s (2 steps) to 49 s (6 steps) on 16 vCPUs (AMD EPYC), summing to 3.2 min.", "r²SCAN single point with band energies, 3 runs (48 atoms, 16 k-points, bands at 38 k-points): 18 to 19 s each on 16 vCPUs (AMD EPYC), summing to 56 s.", "Together these used 66 vCPU-minutes."]}}